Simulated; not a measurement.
{"property": "adsorption energy", "adsorbate": "EtOH", "adsorbate_name": "ethanol", "adsorbate_formula": "C2H6O", "surface": "bare Pt(111)", "series": ["Adsorption of water and the alcohols, ROH, on bare Pt(111), changing the group R", "Adsorption of ethyl compounds, EtX, on bare Pt(111), changing the head group X", "Adsorption of EtOH on the close-packed faces of bare metals, changing the metal"], "definition": "The energy of the slab with one adsorbate, less those of the relaxed clean slab and the free adsorbate, so that a negative one means binding. It has no zero-point, thermal or spin–orbit term.", "method": "Plane-wave PAW DFT, with a dipole correction and Gaussian smearing of 0.2 eV, extrapolated to none. r²SCAN+rVV10 relaxed the slabs at a cutoff of 570 eV with a Γ-centred 3×3 mesh. rev-vdW-DF2 and vdW-DF2 each relaxed the lowest structure and its references again, with no search of its own (so a looser form may be lower in it) and with the slab scaled to its own lattice, at 510 eV (570 for vdW-DF2). The free adsorbate is in a box, at Γ with 0.01 eV of smearing, relaxed from a conformer that the learned potential OrbMol chose. The DFT code's cutoffs are the middle of a smooth edge, and its single points have its search for lower electronic states. The slab's runs have no spin.", "slab": "The slab was cut from the bulk crystal, with 4 atomic layers. The lowest 2 are held at the bulk's places. Its cell has 64 Pt, and one adsorbate on one side, which is 0.94 per nm².", "search": "The learned potential PET-MAD with D3 and another learned potential proposed poses from 240 starts and 48 further moves. DFT took a few steps in 10 trials, and went on to relax 4. The search was for the whole molecule, and didn't look for its reactions, whose products may lie much lower. Starts were put in contact, so a barrier may lie between the gas and a structure here.", "known_errors": "Against 16 measured energies of NH₃ and small organic molecules on Cu, Ag, Au and Pt, r²SCAN+rVV10 failed our check. It missed them by 0.22 eV on average (31% of their mean), always binding too strongly, and changes between like cases by 0.22 eV (42%). The other methods' errors in the energies were 11% in rev-vdW-DF2, 34% in vdW-DF2 and 55% in RPBE (4 cases). Against the RPA on its own structures, on Cu, Ru, Mo and TiN, r²SCAN+rVV10 bound molecules more strongly by 0.42 eV on average (44%, in 38 cases), and atoms and radicals by 0.45 eV (12%, in 17). rev-vdW-DF2 did so by 21% and 13%. In 70 random cases, two searches that were at least as thorough as this one differed by over 0.05 eV in five (by up to 1.2 eV, or about 50%), and in a sixth only one of them found a minimum with the molecule whole. So a lower structure is missed in a few per cent or more. In 25 cases, 1.3 to 2 times the area moved the energy by 0.02 eV on average (1%), and 0.19 at most. On ten metallic faces two more held layers moved CO's and O's energies by 0.06 eV on average (2%), and by 0.13 at most.", "notes": ["The energies here count from the unsheared slab, with the crystal's own stacking."], "adsorption_energy_eV": {"r²SCAN+rVV10": -0.83, "rev-vdW-DF2": -0.66, "vdW-DF2": -0.52}, "agreement": "The 3 functionals agree on the sign. They span 0.31 eV, or 37% of r²SCAN+rVV10's value.", "log10_of_the_desorption_rate_per_s": {"about": "Only an estimate, which takes the binding energy for the barrier. Its prefactor of 1e16 per second is assumed, and could be off by two or three powers of ten. Each 0.1 eV of error in the energy is about another, and r²SCAN+rVV10 mostly binds too strongly, so the true rate is probably higher, and may lie outside the range. A reaction may come first.", "150 °C": {"r²SCAN+rVV10": 6, "range_over_the_functionals": [6, 10]}, "300 °C": {"r²SCAN+rVV10": 9, "range_over_the_functionals": [9, 11]}}, "in_r²SCAN+rVV10": {"geometry": {"about": "A bond here is a distance within 0.4 Å of the sum of two covalent radii, or 0.3 Å with H.", "binding": "Its O is bonded to 1 Pt of the surface.", "bonds_to_the_surface": {"adsorbate O (which had bonds to 1 C and 1 H) to surface Pt": {"ang": [2.28], "bond_index_ICOBI": [0.19]}}, "height_of_its_lowest_O_over_the_outermost_Pt_ang": 2.31, "its_most_changed_bonds_free_and_adsorbed_ang": {"C–O": [[1.426, 1.455]], "C–H": [[1.09, 1.101], [1.098, 1.094], [1.09, 1.091], [1.098, 1.099]]}, "angles_free_and_adsorbed_deg": {"at its bonded O": [[108.3], [108.8]]}, "largest_move_in_the_slab_but_for_H_ang": {"Pt": 0.06}, "shortest_distance_to_its_periodic_images_ang": 7.54}, "parts_of_the_energy_eV": {"straining_the_slab": 0.03, "straining_the_adsorbate": 0.03, "joining_the_two_in_those_shapes": -0.89}, "rVV10's_term_within_the_whole_eV": -0.34, "bader_charges_e": {"net_on_the_adsorbate's_atoms": 0.11, "at_its_closest_bonds_before_and_after": {"adsorbate O (which had bonds to 1 C and 1 H)": [-1.11, -1.07], "surface Pt": [-0.05, 0.11]}}, "dipole_of_the_free_adsorbate_debye": 1.54, "work_function_clean_and_covered_eV": [5.82, 4.91], "d_band_centre_of_the_clean_site_from_the_fermi_level_eV": {"Pt": -2.36}, "other_relaxed_structures": [{"binding": "Its O is bonded to 1 Pt of the surface.", "closest_bonds": ["adsorbate O (which had bonds to 1 C and 1 H) to surface Pt, 2.25 Å"], "energy_from_the_same_zero_eV": -0.78}], "structure": {"about": "In Å, from the slab's nearest atom, with z along the outward normal.", "cell_ang": [[11.102, 0.0, 0.0], [-5.551, 9.615, 0.0], [0.0, 0.0, 28.0]], "adsorbate": ["C -1.95 0.12 3.29", "C -0.70 0.91 3.05", "O 0.22 0.09 2.27", "H -1.74 -0.82 3.80", "H -2.45 -0.11 2.34", "H -2.65 0.71 3.89", "H -0.90 1.84 2.51", "H -0.19 1.15 3.99", "H 1.09 0.51 2.28"], "nearest_atoms_of_the_slab": ["Pt 0.00 0.00 0.00", "Pt -2.79 0.01 -0.06", "Pt -1.38 2.44 -0.06", "Pt 2.81 0.01 -0.05", "Pt 1.41 2.43 -0.05", "Pt -1.39 -2.41 -0.05", "Pt 1.41 -2.41 -0.05", "Pt -4.16 -2.40 -0.04", "Pt -4.15 2.42 -0.04", "Pt -5.54 0.01 -0.04"]}}, "as_the_other_functionals_relaxed_it": {"rev-vdW-DF2": {"lattice_longer_by_percent": 0.7, "bond_from_its_O_to_Pt_ang": 2.33}, "vdW-DF2": {"lattice_longer_by_percent": 4.9, "binding": "Its O is near enough to the surface's Pt for a long or partial bond.", "distance_from_its_O_to_Pt_ang": 2.51}}, "orbital_levels_from_the_vacuum_eV": {"about": "An empty level within 1.2 eV of the vacuum is left out.", "r²SCAN+rVV10": {"free_adsorbate": {"highest_filled": -6.51}}}, "runs_below": "They are those on the slab with its adsorbate, and any that ran out of memory. The references' had like inputs, and are left out with their warnings. The first steps were stopped after six on purpose, which the DFT code can call a failure.", "run_times": ["relaxations with a learned potential, and not DFT (73 atoms): 22 s on one shared H100.", "search for poses with the learned potential PET-MAD-S 1.6.0 and D3 (73 atoms): 1,145 s on 16 vCPUs (AMD EPYC).", "r²SCAN+rVV10 first steps from several poses in the DFT code, 3 runs (73 atoms): 1,147 to 2,205 s each on 8 vCPUs (AMD EPYC).", "r²SCAN+rVV10 relaxation, 4 runs (73 atoms): 157 to 618 s each on 8 vCPUs (AMD EPYC).", "r²SCAN+rVV10 single point, 2 runs (73 atoms): 405 to 1,130 s each on 8 vCPUs (AMD EPYC).", "rev-vdW-DF2 relaxation (73 atoms): 896 s on 8 vCPUs (AMD EPYC).", "rev-vdW-DF2 single point (73 atoms): 158 s on 8 vCPUs (AMD EPYC).", "vdW-DF2 relaxation (73 atoms): 1,318 s on 8 vCPUs (AMD EPYC).", "vdW-DF2 single point (73 atoms): 108 s on 16 vCPUs (AMD EPYC)."]}